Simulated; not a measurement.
{"material": "Fm-3m LaTe(100) on P4/nmm ZrSiS(001)", "family": "joints between two conductors", "design": {"substrate": "ZrSiS", "film": "LaTe", "fit": 1}, "method": "One abrupt interface between two stoichiometric slabs in vacuum, at 0 K, with the film strained to the substrate. Indices are on the axes of each space group's standard setting. Each crystal was relaxed beforehand in r²SCAN+rVV10 in VASP. The learned potential PET-MAD ranked its faces and endings, and with D3 chose the arrangement, and but for magnetic metals and some other magnets set the film's thinning and inner displacements and each slab's far face, which DFT holds as they are. r²SCAN+rVV10 in our DFT code (PAW, 480 eV, dipole correction) relaxed up to 6 Å on each side of the interface, and the same atoms of each slab alone, for up to three pairs of endings. The values are those of the pair with the highest work of separation less the cost of its two cuts, which is the potential's less what the bare slabs gain in DFT.", "check_against_measurements": {"summary": "The works were compared with published values for 30 pairs. The 6 pairs of solid elements, whose values rest on estimated surface energies, were 0.27 J/m² off (root mean square), but the 24 of a metal on a carbide, nitride or boride, mostly measured as liquid drops and then raised by 28% (the median by which the solid metals' calculated surface energies exceed their liquids' measured surface tensions), were 1.3 J/m² too high on average, and their differences hardly beat predicting none (1.15 against 1.26 J/m²). The work functions of 41 faces, nearly all of elements, were 0.31 eV off, and 0.11 eV too low on average. Works between other compounds, and the distance, are unchecked. About a fifth of the library was added after this comparison: most of its magnets, ordered alloys and semimetals, every crystal of over 24 atoms, and those with Pr, Nd or a noble gas.", "properties": {"work of separation": {"bar": "missed, with an error in a change of 1.18 J/m², against a bar of 0.45 and 1.44 for predicting no change", "least_change_taken_as_resolved": "1.45 J/m²"}, "contact potential": {"bar": "missed, with an error in a change of 0.41 eV, against a bar of 0.30 and 0.82 for predicting no change", "least_change_taken_as_resolved": "0.45 eV"}}}, "warnings": ["Nothing tests how far the two crystals would react in time, or whether this interface could be grown. Other faces, endings or oxygen contents can give very different values."], "caution": "Some of these results are doubtful; see the notes after them.", "substrate": {"formula": "ZrSiS", "space_group": "P4/nmm", "lattice_lengths_A": [3.544, 3.544, 8.116], "face": "(001)", "cells_in_the_ending": 1, "outer_planes_before_relaxing": "S, Zr at 0.9 Å", "on_the_relaxed_bare_face": "each element's outermost atom lies at a depth of 0.0 Å for S, 1.0 Å for Zr and 3.2 Å for Si", "bare_work_function_eV": 4.82}, "film": {"formula": "LaTe", "space_group": "Fm-3m", "lattice_lengths_A": [6.466, 6.466, 6.466], "face": "(100)", "cells_in_the_ending": 1, "outer_planes_before_relaxing": "LaTe, LaTe at 3.2 Å", "on_the_relaxed_bare_face": "each element's outermost atom lies at a depth of 0.0 Å for Te and 0.5 Å for La", "note": "The lattice lengths are the unstrained crystal's, and the bare levels the strained film's.", "bare_work_function_eV": 2.92}, "fit": "5 cells of LaTe(100) on 8 of ZrSiS(001), with [031] along [110], in 100.5 Å² and 136 atoms; the film is strained by −2.0% and −2.0% in the plane and +0.7% along its normal", "values": {"work_of_separation_J_per_m2": 0.98, "shortest_distance_across_A": 2.8, "contact_potential_eV": -1.89}, "standard_errors": {}, "definitions": {"work_of_separation_J_per_m2": "The energy to part the interface into two relaxed slabs, with the film still strained.", "shortest_distance_across_A": "The shortest distance between an atom of the substrate and one of the film.", "contact_potential_eV": "The film's work function less the substrate's, on the bare faces that join."}, "search": ["the learned potential PET-MAD, with D3's dispersion, relaxed 32 placings, and has a work of separation of 1.08 J/m² for this one", "ZrSiS ends, before relaxing and in one cell of its face, in S, Zr at 0.9 Å", "LaTe ends, before relaxing and in one cell of its face, in LaTe, LaTe at 3.2 Å"], "other_endings": [], "bonding": "shortest distance across 2.80 Å (La–S, the film's atom first); contacts within 1.17 times their covalent radii and 0.7 Å of both atoms' shortest: La–S 11.9 per nm² at 2.80–3.45 Å, La–Zr 1.0 per nm² at 3.29 Å", "structure": {"cell_A": [[7.088, 7.088, 0.0], [-7.088, 7.088, 0.0], [0.0, 0.0, 40.96]], "symbols": "S Zr Si Si Zr S S Zr Si Si Zr S S Zr Si Si Zr S S Zr Si Si Zr S S Zr Si Si Zr S S Zr Si Si Zr S S Zr Si Si Zr S S Zr Si Si Zr S S Zr Si Si Zr S S Zr Si Si Zr S S Zr Si Si Zr S S Zr Si Si Zr S S Zr Si Si Zr S S Zr Si Si Zr S S Zr Si Si Zr S S Zr Si Si Zr S La Te La Te La Te La Te La Te La Te La Te La Te La Te La Te La Te La Te La Te La Te La Te La Te La Te La Te La Te La Te", "substrate_atoms": 96, "positions_from_the_learned_potential_A": [[-1.77, 3.55, 6.72], [-3.54, 5.32, 7.67], [3.54, 10.63, 9.84], [-1.77, 5.32, 9.84], [-1.77, 3.54, 12.0], [-3.54, 5.32, 12.88], [-1.77, 3.54, 14.86], [-3.54, 5.32, 15.75], [3.54, 10.62, 17.89], [-1.79, 5.32, 17.89], [-1.77, 3.54, 19.96], [-3.6, 5.18, 21.18], [-1.77, 7.09, 6.72], [-3.54, 8.86, 7.67], [-3.55, 7.09, 9.84], [-1.77, 8.86, 9.84], [-1.77, 7.09, 12.0], [-3.54, 8.86, 12.88], [-1.77, 7.09, 14.86], [-3.54, 8.86, 15.75], [-3.56, 7.08, 17.92], [-1.78, 8.86, 17.92], [-1.81, 7.06, 20.04], [-3.55, 8.86, 21.06], [-5.31, 7.09, 6.72], [0.0, 1.77, 7.67], [7.09, 7.09, 9.84], [-5.32, 8.86, 9.84], [-5.32, 7.09, 12.0], [-0.0, 1.77, 12.88], [-5.32, 7.09, 14.86], [-0.0, 1.77, 15.75], [-7.07, 7.09, 17.91], [1.77, 1.78, 17.92], [-5.32, 7.1, 20.07], [0.06, 1.91, 21.16], [1.77, 3.55, 6.72], [0.0, 5.32, 7.67], [-0.0, 3.54, 9.84], [1.77, 5.32, 9.84], [1.77, 3.54, 12.0], [-0.0, 5.32, 12.88], [1.77, 3.54, 14.86], [-0.0, 5.32, 15.75], [0.0, 3.56, 17.89], [1.77, 5.33, 17.91], [1.75, 3.58, 20.03], [-0.14, 5.36, 21.16], [1.77, 7.09, 6.72], [0.0, 8.86, 7.67], [-0.0, 7.09, 9.84], [1.77, 8.86, 9.84], [1.77, 7.09, 12.0], [-0.0, 8.86, 12.88], [1.77, 7.09, 14.86], [-0.0, 8.86, 15.75], [-0.01, 7.09, 17.92], [1.77, 8.84, 17.92], [1.77, 7.09, 20.07], [0.0, 8.85, 21.06], [1.77, 10.63, 6.72], [0.0, 12.41, 7.67], [-0.0, 10.63, 9.84], [1.77, 12.4, 9.84], [1.77, 10.63, 12.0], [-0.0, 12.4, 12.88], [1.77, 10.63, 14.86], [-0.0, 12.4, 15.75], [-0.0, 10.62, 17.92], [1.77, 12.39, 17.92], [1.8, 10.59, 20.04], [0.02, 12.41, 21.06], [-1.77, 10.63, 6.72], [3.55, 5.32, 7.67], [3.54, 3.54, 9.84], [-1.77, 12.4, 9.84], [-1.77, 10.63, 12.0], [3.54, 5.32, 12.88], [-1.77, 10.63, 14.86], [3.54, 5.32, 15.75], [3.54, 3.55, 17.92], [-1.77, 12.4, 17.92], [-1.77, 10.63, 20.05], [3.54, 5.33, 21.07], [5.32, 7.09, 6.72], [3.55, 8.86, 7.67], [3.54, 7.09, 9.84], [5.32, 8.86, 9.84], [5.32, 7.09, 12.0], [3.54, 8.86, 12.88], [5.32, 7.09, 14.86], [3.54, 8.86, 15.75], [3.55, 7.09, 17.92], [-1.76, 1.76, 17.89], [5.36, 7.11, 20.03], [3.69, 8.79, 21.18], [-3.18, 6.46, 33.79], [-4.6, 9.3, 34.24], [-4.6, 9.3, 30.88], [-3.19, 6.46, 30.69], [-3.18, 6.45, 27.58], [-4.6, 9.28, 27.42], [-4.72, 9.23, 23.58], [-3.11, 6.49, 24.41], [1.07, 5.04, 33.79], [-0.35, 7.88, 34.24], [-0.35, 7.88, 30.88], [1.07, 5.04, 30.69], [1.06, 5.03, 27.58], [-0.35, 7.88, 27.42], [-0.29, 7.77, 23.63], [1.09, 4.97, 24.41], [2.49, 9.3, 33.79], [1.07, 12.13, 34.24], [1.07, 12.13, 30.88], [2.48, 9.29, 30.69], [2.48, 9.3, 27.58], [1.06, 12.13, 27.42], [1.18, 12.19, 23.6], [2.46, 9.38, 24.41], [-0.35, 0.79, 33.79], [-1.77, 3.63, 34.24], [-1.77, 3.62, 30.88], [-0.35, 0.79, 30.69], [-0.36, 0.79, 27.58], [-1.77, 3.62, 27.51], [-1.76, 3.64, 23.17], [-0.43, 0.76, 24.41], [-1.77, 10.71, 33.79], [3.9, 6.46, 34.24], [3.9, 6.46, 30.88], [-1.77, 10.71, 30.69], [-1.77, 10.71, 27.53], [3.9, 6.46, 27.43], [3.83, 6.58, 23.56], [-1.77, 10.71, 24.28]], "relaxed_positions_A": [[-1.77, 3.55, 6.72], [-3.54, 5.32, 7.67], [3.54, 10.63, 9.84], [-1.77, 5.32, 9.84], [-1.77, 3.54, 12.0], [-3.54, 5.32, 12.88], [-1.77, 3.54, 14.86], [-3.54, 5.32, 15.75], [3.53, 10.62, 17.93], [-1.78, 5.33, 17.93], [-1.77, 3.54, 20.0], [-3.61, 5.18, 21.24], [-1.77, 7.09, 6.72], [-3.54, 8.86, 7.67], [-3.55, 7.09, 9.84], [-1.77, 8.86, 9.84], [-1.77, 7.09, 12.0], [-3.54, 8.86, 12.88], [-1.77, 7.09, 14.86], [-3.54, 8.86, 15.75], [-3.55, 7.08, 17.96], [-1.77, 8.86, 17.95], [-1.8, 7.07, 20.07], [-3.55, 8.86, 21.13], [-5.31, 7.09, 6.72], [0.0, 1.77, 7.67], [7.09, 7.09, 9.84], [-5.32, 8.86, 9.84], [-5.32, 7.09, 12.0], [0.0, 1.77, 12.88], [-5.32, 7.09, 14.86], [0.0, 1.77, 15.75], [-7.07, 7.09, 17.95], [1.77, 1.78, 17.96], [-5.31, 7.09, 20.14], [0.08, 1.92, 21.23], [1.77, 3.55, 6.72], [0.0, 5.32, 7.67], [-0.0, 3.54, 9.84], [1.77, 5.32, 9.84], [1.77, 3.54, 12.0], [0.0, 5.32, 12.88], [1.77, 3.54, 14.86], [0.0, 5.32, 15.75], [0.01, 3.56, 17.93], [1.77, 5.33, 17.95], [1.75, 3.58, 20.07], [-0.13, 5.38, 21.22], [1.77, 7.09, 6.72], [0.0, 8.86, 7.67], [-0.0, 7.09, 9.84], [1.77, 8.86, 9.84], [1.77, 7.09, 12.0], [0.0, 8.86, 12.88], [1.77, 7.09, 14.86], [0.0, 8.86, 15.75], [-0.0, 7.09, 17.96], [1.78, 8.85, 17.96], [1.77, 7.09, 20.13], [0.01, 8.85, 21.13], [1.77, 10.63, 6.72], [0.0, 12.41, 7.67], [-0.0, 10.63, 9.84], [1.77, 12.4, 9.84], [1.77, 10.63, 12.0], [0.0, 12.4, 12.88], [1.77, 10.63, 14.86], [0.0, 12.4, 15.75], [0.0, 10.63, 17.95], [1.77, 12.4, 17.96], [1.79, 10.61, 20.07], [0.01, 12.42, 21.13], [-1.77, 10.63, 6.72], [3.55, 5.32, 7.67], [3.54, 3.54, 9.84], [-1.77, 12.4, 9.84], [-1.77, 10.63, 12.0], [3.54, 5.32, 12.88], [-1.77, 10.63, 14.86], [3.54, 5.32, 15.75], [3.55, 3.55, 17.95], [-1.77, 12.4, 17.95], [-1.77, 10.63, 20.08], [3.53, 5.33, 21.13], [5.32, 7.09, 6.72], [3.55, 8.86, 7.67], [3.54, 7.09, 9.84], [5.32, 8.86, 9.84], [5.32, 7.09, 12.0], [3.54, 8.86, 12.88], [5.32, 7.09, 14.86], [3.54, 8.86, 15.75], [3.55, 7.09, 17.96], [-1.76, 1.76, 17.93], [5.35, 7.11, 20.07], [3.69, 8.78, 21.24], [-3.18, 6.46, 33.87], [-4.6, 9.29, 34.33], [-4.6, 9.29, 30.97], [-3.18, 6.45, 30.78], [-3.18, 6.46, 27.64], [-4.6, 9.28, 27.48], [-4.7, 9.19, 23.66], [-3.09, 6.47, 24.48], [1.07, 5.04, 33.87], [-0.35, 7.87, 34.33], [-0.35, 7.87, 30.97], [1.07, 5.04, 30.78], [1.07, 5.03, 27.64], [-0.34, 7.87, 27.48], [-0.26, 7.78, 23.7], [1.09, 4.94, 24.48], [2.49, 9.29, 33.87], [1.07, 12.13, 34.33], [1.07, 12.13, 30.97], [2.49, 9.29, 30.78], [2.49, 9.3, 27.64], [1.07, 12.13, 27.48], [1.16, 12.21, 23.67], [2.48, 9.39, 24.48], [-0.35, 0.79, 33.87], [-1.76, 3.62, 34.33], [-1.77, 3.62, 30.97], [-0.35, 0.78, 30.78], [-0.36, 0.78, 27.64], [-1.77, 3.62, 27.57], [-1.76, 3.63, 23.29], [-0.45, 0.77, 24.48], [-1.76, 10.71, 33.87], [3.91, 6.46, 34.33], [3.9, 6.46, 30.97], [-1.77, 10.71, 30.78], [-1.77, 10.71, 27.56], [3.9, 6.45, 27.49], [3.81, 6.55, 23.64], [-1.77, 10.71, 24.31]], "largest_force_eV_per_A": 0.067}, "notes_on_the_results": {"warnings": ["ZrSiS has few states at its Fermi level, which its faces, strain or doping can therefore move, and it's calculated without spin–orbit coupling."]}, "run_times": ["structure search with the learned potential PET-MAD and D3 (136 atoms): 143 s on 16 vCPUs (AMD EPYC).", "r²SCAN+rVV10 relaxation of a slab in our DFT code, 3 runs (40 to 136 atoms): 47 to 373 s each on 16 vCPUs (Intel Xeon).", "r²SCAN+rVV10 single point of a slab in our DFT code (136 atoms): 388 s on 60 vCPUs (Intel Xeon).", "r²SCAN+rVV10 single point of a slab in our DFT code, 2 runs (40 to 96 atoms): 106 to 154 s each on 16 vCPUs (Intel Xeon)."]}